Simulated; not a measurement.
{"property": "segregation of a dopant, solute or vacancy to a planar fault", "host": "Pt", "host_structure": "fcc", "fault": "intrinsic stacking fault on (1 1 1)", "guest": "Co on a site of Pt", "series": ["Guests on sites of Pt at the intrinsic stacking fault on (1 1 1) in fcc Pt"], "definition": "A segregation energy is that of the cell with the guest at a site, less that with it at the reference, 12.6 Å from the fault's middle. A negative one means that the fault binds the guest.", "method": "r²SCAN, with plane waves and PAW, in a fixed periodic cell of 132 sites, in which the faults lie 25 Å apart and the guest 9.7 Å from its images. The learned potential PET-MAD, which knows no charge, relaxed 15 starts, with the guest or its neighbours pushed off each site. r²SCAN relaxed every atom, from each ideal site, keeping each start's symmetry. The plane waves faded out smoothly about a cutoff of 570 eV, with Gaussian smearing of 0.2 eV, and energies are taken to zero width. It was relaxed on 4×4×1 k-points, and its energy is on 7×7×2. The DFT code's search for lower electronic states ran on each final structure, on the coarser mesh, and included magnetic ones. PBEsol and RPBE repeated the main sites as single points on r²SCAN's structures, at 390 and 390 eV. The structures were scaled by 0.994 for PBEsol and 1.013 for RPBE, which brings the pure host to that functional's own volume. There is no spin–orbit coupling, and no vibration or temperature. Neighbours are listed out to 3.40 Å, or to 1.22 times the nearest one's distance if that is more.", "known_errors": "No segregation energy has been checked directly. The changes that they imply in an intrinsic fault's energy missed their check against four measured alloys of Cu and Ag, with 5 to 10% of solute: all fell, as measured, but the median error was 75% (8 mJ/m²), and the three of Cu fell too far. Wider or longer cells, or denser k-meshes, moved the energies of ten substitutional solutes in nonmagnetic elemental metals by 0.005 eV (5%) on average, and at most by 0.02. Larger cells weren't tried in compounds. A search with three times the starts and no symmetry changed one of 13 cases drawn at random, none of them an interstitial, by over 0.01 eV. That was Ni in TiN, by 0.06, which can leave its site in several directions. A metal's expansion is an estimate, corrected by the finer mesh's stress and a guessed stiffness, and can differ by 0.05 Å from its relaxed structure's.", "doubts": ["Some of these results are doubtful; see the notes after them."], "segregation_energy_on_the_site_nearest_the_fault's_middle_eV": {"r2SCAN": 0.143, "PBEsol": 0.046, "RPBE": 0.064}, "agreement": "The methods agree on the sign. They span 0.097, or 115% of their mean size.", "lowest_site_near_the_fault": {"height_ang": -5.73, "segregation_energy_eV": {"r2SCAN": -0.029, "PBEsol": -0.022, "RPBE": -0.023}}, "sites": [{"height_ang": -1.17, "segregation_energy_eV": {"r2SCAN": 0.143, "PBEsol": 0.046, "RPBE": 0.064}, "r2SCAN": {"without_the_guest": {"stacking": "hexagonal", "neighbours_ang": "6 Pt at 2.787, 3 Pt at 2.806, 3 Pt at 2.832", "bader_charge_e": -0.01}, "neighbours_ang": "9 Pt at 2.744, 3 Pt at 2.795", "move_off_the_site_ang": 0.06, "bader_charge_e": 0.81, "moment_muB": 2.34, "segregation_on_the_coarser_mesh_eV": 0.149}}, {"height_ang": -3.46, "segregation_energy_eV": {"r2SCAN": -0.024, "PBEsol": -0.01, "RPBE": -0.014}, "r2SCAN": {"without_the_guest": {"stacking": "cubic", "neighbours_ang": "3 Pt at 2.781, 6 Pt at 2.787, 3 Pt at 2.806", "bader_charge_e": 0.01}, "neighbours_ang": "6 Pt at 2.744, 6 Pt at 2.748", "move_off_the_site_ang": 0.03, "bader_charge_e": 0.81, "moment_muB": 2.31, "segregation_on_the_coarser_mesh_eV": -0.039}}, {"height_ang": -5.73, "segregation_energy_eV": {"r2SCAN": -0.029, "PBEsol": -0.022, "RPBE": -0.023}, "r2SCAN": {"without_the_guest": {"stacking": "cubic", "neighbours_ang": "6 Pt at 2.783, 6 Pt at 2.787", "bader_charge_e": 0.0}, "neighbours_ang": "3 Pt at 2.726, 3 Pt at 2.735, 6 Pt at 2.747", "move_off_the_site_ang": 0.01, "bader_charge_e": 0.81, "moment_muB": 2.3, "segregation_on_the_coarser_mesh_eV": -0.056}}, {"height_ang": -10.28, "segregation_energy_eV": {"r2SCAN": 0.001}, "r2SCAN": {"without_the_guest": {"stacking": "cubic", "neighbours_ang": "12 Pt at 2.787", "bader_charge_e": 0.0}, "neighbours_ang": "6 Pt at 2.736, 6 Pt at 2.747", "move_off_the_site_ang": 0.0, "bader_charge_e": 0.8, "moment_muB": 2.31, "segregation_on_the_coarser_mesh_eV": 0.001}}, {"height_ang": -12.56, "role": "the reference", "stands_at_eV": 0.0, "r2SCAN": {"without_the_guest": {"stacking": "cubic", "neighbours_ang": "12 Pt at 2.787", "bader_charge_e": 0.0}, "neighbours_ang": "6 Pt at 2.736, 6 Pt at 2.747", "move_off_the_site_ang": 0.0, "bader_charge_e": 0.8, "moment_muB": 2.31}}], "change_in_the_fault's_energy_for_each_percent_of_those_sites_mJ_per_m2": {"about": "It's an estimate for dilute guests spread at random, with no segregation. One part sums the energies on the 6 atomic planes of Pt nearest the fault, and is uncertain by about 0.7, from the reference alone. The other is from the fault's own stress, as each per cent changes the lattice by −0.061%, taken as alike along all axes.", "r2SCAN": 1.8, "its_parts": {"from_the_sites": 4.3, "from_the_lattice": -2.5}}, "relaxation_volume_at_the_reference_from_the_cell's_pressure_r2SCAN_ang3": -2.8, "clean_fault_r2SCAN": {"energy_mJ_per_m2": 336, "expansion_along_the_normal_ang": 0.08, "volume_for_each_site_ang3": 15.36}, "perfect_crystal_r2SCAN": {"space_group": "Fm-3m (225)", "unstrained_cell_to_which_the_indices_refer": {"a_ang": 3.942, "b_ang": 3.942, "c_ang": 3.942, "alpha": 90.0, "beta": 90.0, "gamma": 90.0}, "bulk_modulus_at_fixed_shape_and_sites_GPa": 271}, "structures_r2SCAN": {"about": "The atoms are those nearest the guest, in Å from it, with z along the fault's normal.", "cell_ang": [[8.361, -4.827, 0.0], [0.0, 9.655, 0.0], [0.0, 0.0, 25.116]], "at_a_height_of_-1.17_ang": ["Co 0.000 0.000 0.000", "Pt 1.388 0.802 2.226", "Pt 0.000 -1.603 2.226", "Pt -1.388 0.802 2.226", "Pt 1.365 2.380 -0.057", "Pt 2.744 -0.008 -0.057", "Pt -1.379 -2.372 -0.057", "Pt 1.379 -2.372 -0.057", "Pt -2.744 -0.008 -0.057", "Pt -1.365 2.380 -0.057", "Pt 1.374 0.793 -2.302", "Pt 0.000 -1.586 -2.302", "Pt -1.374 0.793 -2.302", "Pt -2.795 -1.613 2.262", "Pt 2.795 -1.613 2.262", "Pt 0.000 3.227 2.262", "Pt -2.804 -1.619 -2.350", "Pt 2.804 -1.619 -2.350", "Pt 0.000 3.238 -2.350", "Pt 0.000 0.000 4.540", "Pt 2.778 3.217 2.260", "Pt 4.175 0.797 2.260", "Pt -1.397 -4.015 2.260", "Pt 1.397 -4.015 2.260", "Pt -4.175 0.797 2.260", "Pt -2.778 3.217 2.260", "Pt 4.171 2.408 -0.065", "Pt 0.000 -4.817 -0.065", "Pt -4.171 2.408 -0.065", "Pt 2.769 3.212 -2.352"], "at_the_reference": ["Co 0.000 0.000 0.000", "Pt 1.371 0.792 -2.232", "Pt -1.371 -0.792 2.232", "Pt 1.371 -0.792 2.232", "Pt 0.000 -1.583 -2.232", "Pt 0.000 1.583 2.232", "Pt -1.371 0.792 -2.232", "Pt 1.374 2.379 0.000", "Pt 2.747 0.000 0.000", "Pt -1.374 -2.379 0.000", "Pt 1.374 -2.379 0.000", "Pt -2.747 0.000 0.000", "Pt -1.374 2.379 0.000", "Pt 2.803 1.618 2.269", "Pt -2.803 -1.618 -2.269", "Pt 0.000 -3.236 2.269", "Pt 2.803 -1.618 -2.269", "Pt -2.803 1.618 2.269", "Pt 0.000 3.236 -2.269", "Pt 1.394 0.805 4.523", "Pt -1.394 -0.805 -4.523", "Pt 0.000 -1.610 4.523", "Pt 1.394 -0.805 -4.523", "Pt -1.394 0.805 4.523", "Pt 0.000 1.610 -4.523", "Pt -4.164 -0.790 2.267", "Pt 2.766 3.211 -2.267", "Pt -2.766 -3.211 2.267", "Pt 4.164 0.790 -2.267", "Pt -1.398 -4.001 -2.267"]}, "notes_on_the_results": {"doubts": ["r²SCAN magnetised the whole cell, though the host isn't a magnet."]}, "run_times": ["r²SCAN relaxation of the perfect crystal, in the DFT code (1 atoms): 16 s on 8 vCPUs (AMD EPYC).", "r²SCAN relaxation of a fault, with single points of it and of the perfect crystal, in the DFT code (11 atoms): 445 s on 16 vCPUs (AMD EPYC).", "a search of a guest's sites and forms on the learned potential PET-MAD (132 atoms): 56 s on 16 vCPUs (AMD EPYC).", "r²SCAN runs of the wide cell without a guest, in the DFT code, 2 runs (132 atoms): 94 to 540 s each on 16 vCPUs (AMD EPYC, Intel Xeon 6975P-C).", "r²SCAN relaxation and single point of a guest at one site, in the DFT code, 5 runs (132 atoms): 1,637 to 3,217 s each on 16 vCPUs (AMD EPYC, Intel Xeon).", "PBEsol search for the perfect crystal's volume, in the DFT code (1 atoms): 5 s on 8 vCPUs (AMD EPYC).", "PBEsol single points on r²SCAN's structures, in the DFT code, 4 runs (132 atoms): 849 to 3,580 s each on 16 vCPUs (Intel Xeon, Intel Xeon 6975P-C).", "RPBE search for the perfect crystal's volume, in the DFT code (1 atoms): 5 s on 8 vCPUs (AMD EPYC).", "RPBE single points on r²SCAN's structures, in the DFT code, 4 runs (132 atoms): 484 to 1,695 s each on 16 vCPUs (AMD EPYC 9755, Intel Xeon, Intel Xeon 6975P-C)."]}